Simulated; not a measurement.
{"formula": "Nb4SnC2Sb", "space_group": "P-6m2", "property": "electric field gradients and quadrupole couplings", "method": {"name": "r²SCAN", "program": "dft", "known_error": "In our tests on 74 crystals, 83 quadrupole couplings of various elements lay typically 10% from the measured ones, and within 25% four times in five, though small ones can be far off."}, "notes": ["The gradients are for atoms at rest. Vzz is the tensor's principal value of largest size. A coupling is the size of eQVzz/h, for the isotope's tabulated quadrupole moment Q (Stone, IAEA, INDC(NDS)-0833, 2021). A site's number counts its element's sites in the structure's order.", "Spin–orbit coupling is left out, which can move the gradients at and beside Sn and Sb. In our tests it moved some heavy elements' by next to nothing, and Bi's in Bi₂Se₃ by over half.", "At Nb1, Nb2, Sn and C, a coarser mesh of k-points may change the gradient by up to a quarter, or by 0.04 × 10²¹ V/m² where it is small."], "structure": {"cell": {"a": 3.311, "c": 13.428}, "sites": [["Nb", "2g", 0, 0, 0.337], ["Nb", "2h", "1/3", "2/3", 0.1704], ["Sn", "1a", 0, 0, 0], ["C", "2i", "2/3", "1/3", 0.2538], ["Sb", "1d", "1/3", "2/3", 0.5]], "relaxed_in": "r²SCAN", "starting_structure": "a calculated one from the Open Quantum Materials Database"}, "values": {"sites": {"Nb1": {"Vzz_1e21_V_per_m2": 1.63, "asymmetry": 0.0, "isotope": "93Nb", "quadrupole_coupling_size_MHz": 12.6, "highest_NQR_line_MHz": 2.1}, "Nb2": {"Vzz_1e21_V_per_m2": 1.22, "asymmetry": 0.0, "isotope": "93Nb", "quadrupole_coupling_size_MHz": 9.45, "highest_NQR_line_MHz": 1.58}, "Sn": {"Vzz_1e21_V_per_m2": -26.1, "asymmetry": 0.0}, "C": {"Vzz_1e21_V_per_m2": 0.13, "asymmetry": 0.0}, "Sb": {"Vzz_1e21_V_per_m2": -17.1, "asymmetry": 0.0, "Vzz_axis": "along c", "isotope": "121Sb", "quadrupole_coupling_size_MHz": 225, "highest_NQR_line_MHz": 67.5}}}, "ground_state": {"method": "r²SCAN", "program": "dft", "energy_above_hull_meV_per_atom": 35, "magnetic_order": "none"}, "notes_on_the_results": {"notes": ["By Löwdin's projections, Sb's p orbital along the axis of Vzz holds 1.28 electrons, and the two across it 1.09 each on average. These counts move charge from anions to cations, so they compare only between sites with like neighbours, and to about 0.03 electron. In our tests an imbalance of under 0.2 electron followed the gradient poorly."]}, "run_times": {"this_property": ["r²SCAN single point with electric field gradients (8 atoms, 3,750 k-points): 17 s on 16 vCPUs (AMD EPYC).", "r²SCAN single point with electric field gradients (8 atoms, 1,805 k-points): 22 s on 4 vCPUs (AMD EPYC).", "r²SCAN single point (8 atoms, 900 k-points): 26 s on 4 vCPUs (AMD EPYC).", "Together these used 7.7 vCPU-minutes."]}}